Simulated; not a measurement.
{"formula": "ZnGa2Te4", "space_group": "I-4", "property": "point defect", "of": {"defect": "interstitial Ga"}, "method": {"name": "HSE06 supercell at one k-point, with the atoms held where r²SCAN+rVV10 left them after a search in PBEsol, and corrected for its size", "program": "VASP 6.6.1, with our DFT code for the band gap and the permittivities, and pydefect 0.10.1 for the correction"}, "notes": ["Charges from +3 to −1 were calculated, in a supercell of 56 atoms whose images lie 11.9 Å apart. There, at one mean-value k-point, away from Γ, VASP relaxed twelve defect structures with PBEsol, and then, with r²SCAN+rVV10, the best at each charge that the defect held. A relaxation stops, often at its first step in the second functional, once it is predicted to gain under 4 meV more in the first or 8 meV in the second, and that gain is counted. One that runs out of steps may have up to 50 meV left. The size correction (after Kumagai and Oba) uses a static permittivity of 11.4 to 11.9 by axis.", "Only its likeliest places were calculated, so a lower one may have been missed. Only the nearest neighbours are listed, so longer bonds may be left out.", "The remaining notes are on the crystal's structure and ground state.", "The gap in r²SCAN+rVV10 is typically 20 to 30% too narrow, by our tests.", "With spin–orbit coupling a gap in r²SCAN+rVV10 is usually too narrow, so it needn't be nearer the real one than the gap without."], "values": {"host_band_gap_eV": 1.8, "stable_charges": [3, 1, -1], "transition_levels": [{"charges": "+3/+1", "above_valence_band_eV": 0.75, "below_conduction_band_eV": 1.05}, {"charges": "+1/-1", "above_valence_band_eV": 1.65, "below_conduction_band_eV": 0.15}]}, "structure": {"cell": {"a": 5.971, "c": 11.811}, "sites": [["Zn", "2a", 0, 0, 0], ["Ga", "2b", 0, 0, 0.5], ["Ga", "2c", 0, 0.5, 0.25], ["Te", "8g", 0.2327, 0.2645, 0.6335]], "relaxed_in": "r²SCAN+rVV10", "starting_structure": "a calculated one from the Materials Project"}, "ground_state": {"method": "r²SCAN+rVV10", "program": "our DFT code", "energy_above_hull_meV_per_atom": 0, "magnetic_order": "none"}, "notes_on_the_results": {"notes": ["VASP then ran HSE06 on five of the defect's structures and on the perfect cell, with the atoms held. Those are the states that were stable in r²SCAN or might become so, and the hybrid hasn't tested any other charge. The valence-band top is the perfect cell's highest level, moved by r²SCAN's step from its k-point to the true top, and the gap of 1.8 eV is HSE06's by our DFT code. These values leave out spin–orbit coupling, which narrows the ground state's gap by 0.27 eV.", "As the Fermi level rises through the gap, the defect's charge goes from +3 to +1, then −1. (+3/+1) lies 0.75 eV above the valence-band top and 1.05 eV below the conduction-band bottom. It takes more than one electron at once (negative U), and there the charge +2 lies 0.24 eV higher. (+1/−1) lies 1.65 eV above the valence-band top and 0.15 eV below the conduction-band bottom. It takes more than one electron at once (negative U), and there the charge 0 lies 0.11 eV higher by a hydrogen-like estimate.", "Counting from the valence-band top, the study from r²SCAN+rVV10's energies, in the same gap, has (+3/+1) at 0.68 eV; (+1/−1) at 1.56 eV.", "At a charge of +3, it has 4 Te at 2.62 Å. At a charge of +1, it has 6 Te at 2.81 to 3.42 Å, 1 Zn at 2.87 Å and 2 Ga at 2.93 to 2.98 Å. At a charge of −1, it has 1 Ga at 2.56 Å, 3 Te at 2.77 to 3.04 Å and 1 Zn at 2.98 Å, and one Te atom has moved 0.8 Å away from it."], "on_the_method": {"known_error": "This sort of defect wasn't checked systematically, but donors' levels deeper than 0.1 eV were 0.3 eV from measured ones on average, and anion vacancies' 0.5 eV."}}, "run_times": {"this_property": ["Our DFT code, r²SCAN single point, 2 runs (7 atoms): 6 s (4×4×4 k-mesh) and 13 s (200 k-points) on 4 vCPUs.", "Our DFT code, r²SCAN single point with band energies, 2 runs (7 atoms, 4×4×4 k-mesh): 8 s (bands at 27 k-points) and 18 s (bands at 62 k-points) on 4 vCPUs.", "Our DFT code, HSE06 single point with band energies (7 atoms, 75 k-points, bands at 4 k-points): 1.8 min on 16 vCPUs (AMD EPYC).", "Our DFT code, r²SCAN single point with band energies (7 atoms, 5×5×5 k-mesh, bands at 4 k-points): 9 s on 4 vCPUs (AMD EPYC).", "Our DFT code, r²SCAN DFPT Γ-point phonons, permittivity and Born charges with their ground state (7 atoms, 75 k-points, 7×7×7 k-mesh for the density and further k-points of its own for the field's response): 65 s on 16 vCPUs (AMD EPYC).", "pydefect, finite-size charge corrections, 18 runs: 2 to 3 s each on 4 vCPUs, summing to 38 s.", "Its runs, timed or not, include those on the perfect crystal, and the semilocal search for the defect's structures."]}}